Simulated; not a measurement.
{"formula": "CeAuGe", "space_group": "P6_3mc", "property": "a calculation that gave no result", "of": {"calculation": "the vibrations' shifts with pressure"}, "method": {"name": "the vibrations' shifts with pressure, for the crystal as relaxed in r²SCAN", "program": "dft"}, "notes": ["The remaining notes are on the crystal's structure and ground state.", "r²SCAN leaves the 4f electron of trivalent Ce at the Fermi level, which can make an insulator a metal. A partly filled 4f shell has several states in r²SCAN, and a calculation can end in one that is up to 0.1 eV per atom above the lowest.", "r²SCAN can give a metal moments that are too large, or that the real one lacks, and can choose the wrong order."], "caution": "Some of these results are doubtful; see the notes after them.", "structure": {"cell": {"a": 4.47, "c": 8.046}, "sites": [["Ce", "2a", 0, 0, 0], ["Au", "2b", "1/3", "2/3", 0.2355], ["Ge", "2b", "1/3", "2/3", 0.7744]], "relaxed_in": "r²SCAN", "starting_structure": "a measured one from the Crystallography Open Database"}, "ground_state": {"method": "r²SCAN", "program": "dft", "energy_above_hull_meV_per_atom": 0, "magnetic_order": "antiferromagnetic", "kind_of_order_is_decided_in_this_method": false}, "notes_on_the_results": {"notes": ["No shifts with pressure are given, since the cell's shape doesn't follow smoothly.", "The remaining notes are on the crystal's structure and ground state.", "The magnetic order is undecided, since the states that were compared may fill their orbitals differently.", "Spin–orbit coupling takes the ground state's density of states at the Fermi level from 0.08 to 0.22 per eV per atom."]}, "run_times": {"this_calculation": ["r²SCAN relaxation in a fixed cell, 11 runs (12 atoms, 320 k-points, spin-polarised): from 3.0 min (2 steps) to 8.8 min (4 steps) on 16 vCPUs (AMD EPYC), summing to 63 min."]}}